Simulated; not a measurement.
{"formula": "KPdF6", "space_group": "R-3m", "property": "optical response and colour of a metal", "method": {"name": "r²SCAN", "program": "dft", "known_error": "In our tests on 21 metals, its reflectance near 633 nm missed the measured one by 4 percentage points in the median, but by 19 to 28 in copper, TiN and AuAl₂, and in an earlier test by 38 in VN."}, "notes": ["The spectrum is that of independent particles, without local fields or spin–orbit coupling. The free electrons' damping isn't calculated, but taken as 0.1 eV. The transitions between bands are smeared by 0.1 eV, and their lifetimes, which would smooth peaks and dips, are left out.", "A reflectance is a flat surface's at normal incidence, and the colour is that of its mirror reflection in daylight. They and ε are means over polarisations. The film is free-standing and has that mean ε, and the sunlight is AM1.5G. The sphere is far smaller than the wavelength, and a value for a range is a mean over photon energy. The dip is the lowest clear local minimum from 390 to 750 nm, and its place is only rough.", "These are the figures of the magnetic order that is given, and can change much with that order. The plasma energy and colour can be far off if the moments are false.", "The lowest plasmon is taken as the first energy at which ε₁ rises through zero with an ε₂ under 2, or under 5 if that zero is sharp. The strongest peak of energy loss can lie far higher.", "The remaining notes are on the crystal's structure and ground state.", "Without a U, r²SCAN can turn an insulating oxide or halide with moments into a metal.", "r²SCAN can give a metal moments that are too large, or that the real one lacks, and can choose the wrong order."], "caution": "The crystal's structure or ground state is in some doubt; see the notes after the results.", "values": {"unscreened_plasma_energy_of_free_electrons_eV": 0.88, "least_unscreened_plasma_energy_over_polarisations_eV": 0.74, "polarisation_of_plasmon_and_onset": "across c", "lowest_plasmon_eV": 0.68, "interband_onset_eV": null, "width_of_clear_window_above_plasmon_eV": 0.22, "reflectance_percent": {"450 nm": 8, "550 nm": 4, "633 nm": 10, "650 nm": 10}, "permittivity_at_633_nm": {"ε1": 1.4, "ε2": 1.7}, "dip_in_reflectance": {"wavelength_nm": 570, "reflectance_percent": 3}, "interband_ε2": {"0.5 eV": 0.41, "0.75 eV": 0.21, "1 eV": 1.2, "1.25 eV": 2.1, "1.5 eV": 1.6, "2 eV": 1.3, "3 eV": 0.5, "5 eV": 3.5}, "colour_CIELAB": {"L*": 27, "a*": 19, "b*": -12, "C*": 22}, "sunlight_absorbed_by_an_opaque_piece_percent": 88, "daylight_through_a_10_nm_film_percent": 95, "width_of_hyperbolic_range_eV": 0.05, "absorption_of_a_small_sphere_in_water_um2_per_um3": {"400 to 700 nm": 3.6, "700 to 1350 nm": 6.5}, "mean_interband_ε2_from_800_to_2500_nm": 1.1}, "structure": {"cell": {"a": 7.453, "c": 7.222}, "sites": [["K", "3a", 0, 0, 0], ["Pd", "3b", 0, 0, 0.5], ["F", "18h", 0.1173, 0.8827, 0.6539]], "relaxed_in": "r²SCAN", "starting_structure": "a calculated one, made by putting other elements into a structure from the Materials Project or the Crystallography Open Database and relaxing it with the learned potential PET-OMat"}, "ground_state": {"method": "r²SCAN", "program": "dft", "energy_above_hull_meV_per_atom": 0, "magnetic_order": "ferromagnetic"}, "notes_on_the_results": {"notes": ["The free electrons' plasma energy is 0.88 eV (0.9 across c and 0.7 along c). The plasmon is given for light polarised across c, where the crystal conducts best. With the transitions between bands, the lowest plasmon lies at 0.68 eV, where that polarisation's ε₁ rises through zero and ε₂, with the free electrons' part, is 0.40. By axis, the lowest plasmons are: 0.68 eV across c and 0.59 eV along c.", "Up to 8 eV, the mean ε₂ of the transitions between bands has local peaks of 2.2 at 1.8 eV, 0.81 at 3.2 eV, 5.8 at 4.7 eV and 10 at 6.0 eV. For light polarised across c, the ε₂ of the transitions between bands is already over 1 at 0.3 eV, the lowest energy that is looked at, so no onset is given. But it falls under 1 higher up. Counting only energies below 5 eV, it stays there longest from 1.78 eV, and that stretch ends at 4.19 eV. It stays under 1 from the plasmon up to 0.90 eV, which is a clear window of 0.22 eV.", "At 633 nm, by axis, ε is 1.8 + 0.55i across c and 0.49 + 3.9i along c. Depending on the polarisation, it reflects 3% across c and 25% along c, a contrast of 22 points.", "Between 0.5 and 5 eV, a small sphere of it in water absorbs with its most prominent peak at 0.55 eV, where its cross-section for each volume is 63 μm² per μm³ and ε is −3.6 + 0.63i for the polarisation that absorbs most. The sphere's plasmon needs ε₁ near −3.5 and a small ε₂.", "From 0.61 eV to 0.66 eV the crystal is hyperbolic: ε₁ is negative for one polarisation and positive for another, and in both larger in size than ε₂. The loss matters least at 0.63 eV, where ε is −1.1 + 0.40i across c and 0.55 + 0.23i along c. Its lower end is set by the positive ε₁, and just beyond it ε is 0.11 + 0.26i along c. Its upper end is set by the negative ε₁, and just beyond it ε is −0.22 + 0.39i across c.", "The remaining notes are on the crystal's structure and ground state.", "The Pd ions lie on a symmetry axis and, by a rough count from the net moment, may have their d level partly filled. Uniform strains that split it led to no clearly lower state, but no run started from a Jahn–Teller distortion that alternates from ion to ion. So r²SCAN could have missed a gap that needs such a distortion, or an order of the orbitals or charges."]}, "run_times": {"this_property": ["r²SCAN single point with independent-particle optics (8 atoms, 1,024 k-points, 77 bands, k·p interpolation between the k-points, spin-polarised): 40 s on 16 vCPUs (Intel Xeon)."]}}